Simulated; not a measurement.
{"conductor": "IrAl (CsCl type)", "fault": "a fault with a vector of about [0.6 -0.7 0.5], which began as the Ir-rich antiphase boundary on (2 1 0), with the vector 1/2[1 -1 1]", "series": ["Planar faults in IrAl (CsCl type)", "The transition-metal-rich antiphase boundary on (2 1 0), with the vector 1/2[1 -1 1], in CsCl type conductors"], "method_of_the_energies": "Plane-wave PAW DFT in our DFT code, at 0 K, without vibrations or spin–orbit coupling. The periodic cell has 58 atoms, and two faults about 20 Å apart, which an inversion makes alike. r²SCAN relaxed its atoms (to 0.015 eV/Å, on a coarser mesh, and without the program's test for saddles) and its third vector. The energies are single points on a mesh of 608 k-points in the whole zone, in 2 layers along the normal, with a Gaussian smearing of 0.15 eV extrapolated to none, and with the search for lower electronic states on. Those in PBEsol and RPBE are on r²SCAN's structures, scaled evenly to each method's own bulk volume. The plane waves fade out smoothly around 570 eV in r²SCAN, 450 eV in PBEsol and 450 eV in RPBE. The fault's energy is the excess over the perfect crystal, on the same k-points in the plane, so that much of their error cancels. This fault is off the crystal's composition, so its energy depends on the chemical potential of Al. It's given at that of elemental Al, the highest possible, at which the compound needn't be stable. It falls by 0.80 J/m² for each eV by which that potential is lower.", "method_of_the_resistance": "Landauer transmission at zero bias between two semi-infinite perfect crystals, from plane-wave PAW DFT in our DFT code, in r²SCAN, PBEsol, LAK (the meta-GGA of Lebeda, Aschebrock and Kümmel) and PBEsol+SOC (with spin–orbit coupling), all on one structure. The junction's potential comes from a slab of 74 atoms, with about 15 Å or more of each crystal, k-points that span 38 Å or more, a Gaussian smearing of 0.1 eV and no search for lower electronic states. The program then solved that slab again with Fermi–Dirac occupations at 300 K, on k-points that it chose for an error of 2% in the resistance (1088 inequivalent ones in r²SCAN, where the table of runs counts the first run's). Each crystal's potential comes from a bulk run of its own. The plane waves fade out smoothly around 570 eV in r²SCAN, 330 eV in PBEsol, 570 eV in LAK and 330 eV in PBEsol+SOC. The conductance per area, G, is averaged over the electrons' energies at 300 K, with the atoms at rest, and is summed over 1,403 inequivalent k-points in r²SCAN, which the program refined. With G₁ and G₂ the perfect crystals' ballistic conductances, the specific resistance is 1/G − (1/G₁ + 1/G₂)/2, a formula that takes the arriving electrons' directions to be randomised. 1 fΩ m² is 10⁻¹⁵ Ω m². The junction is one fault of the periodic cell, cut midway to the next on each side, and not relaxed again.", "structure_found_by": "The crystal above a plane was moved by the vector, which has a part along the normal, so that atomic layers are missing or doubled there. The plane's place was chosen to leave it Ir-rich. r²SCAN relaxed that from a shaken start, in its smallest repeat. So it's the sharp fault, with no search for a wider or rebuilt one.", "tests": "For four faults in Cu, Ru and NiAl, a cell about 1.5 times as long, on finer meshes, changed the energy by under 1% and the resistance by under 3%. On 15 ordered grain boundaries in 11 conductors, 25 Å of each crystal in the slab changed the resistance by at most 0.5%. As a second code, SIESTA with TBtrans repeated 21 of our smaller general boundaries and faults in PBEsol, on the same structures and by the same formula. Of those, 9 had guests, and all were drawn at random. Our DFT code's whole resistance differed from SIESTA's by a median 0.9%, and by at most 19%.", "lab_check": "We found no usable measurement of the resistance of a boundary or fault in such a compound. On elemental metals' clean boundaries this method missed its lab check, as in earlier studies, since real polycrystals resisted up to several times as much. These energies haven't been compared with measurements.", "geometry": {"r²SCAN_lattice_constants_A": [2.994, 2.994, 2.994], "further_slide_as_it_relaxed_A": 0.7, "Al_atoms_beyond_the_formula's_per_nm2": -5.0}, "doubts": ["Some of these results are doubtful; see the notes after them."], "energy_at_the_chemical_potential_of_elemental_Al_J_m2": {"r²SCAN": 2.677, "PBEsol": 2.526, "RPBE": 2.3}, "resistance": {"r²SCAN": {"specific_resistance_fOhm_m2": 5.17, "conductance_per_fOhm_m2": 0.1195, "perfect_crystal's_ballistic_conductance_per_fOhm_m2": 0.313, "percent_of_channels_reflected": 61.8, "program's_estimate_of_the_k_sum's_error_in_the_conductance_percent": 1.4}, "PBEsol": {"specific_resistance_fOhm_m2": 4.31, "conductance_per_fOhm_m2": 0.1361, "perfect_crystal's_ballistic_conductance_per_fOhm_m2": 0.33, "percent_of_channels_reflected": 58.7, "program's_estimate_of_the_k_sum's_error_in_the_conductance_percent": 1.3}, "LAK": {"specific_resistance_fOhm_m2": 7.65, "conductance_per_fOhm_m2": 0.08942, "perfect_crystal's_ballistic_conductance_per_fOhm_m2": 0.283, "percent_of_channels_reflected": 68.4, "program's_estimate_of_the_k_sum's_error_in_the_conductance_percent": 1.5}, "PBEsol+SOC": {"specific_resistance_fOhm_m2": 6.59, "conductance_per_fOhm_m2": 0.1019, "perfect_crystal's_ballistic_conductance_per_fOhm_m2": 0.311, "percent_of_channels_reflected": 67.2, "program's_estimate_of_the_k_sum's_error_in_the_conductance_percent": 1.5}}, "its_range_across_methods_as_percent_of_their_mean": 56.2, "resistivity_that_one_such_fault_across_a_line_every_10_nm_would_add_uOhm_cm": {"r²SCAN": 51.7, "PBEsol": 43.1, "LAK": 76.5, "PBEsol+SOC": 65.9}, "copper_by_the_same_methods": {"of": "the mean of six asymmetric high-angle grain boundaries", "specific_resistance_fOhm_m2": {"r²SCAN": 0.185, "PBEsol": 0.184, "LAK": 0.19}, "this_one's_over_that": {"r²SCAN": 28, "PBEsol": 23, "LAK": 40}}, "the_fault": {"about": "In r²SCAN, against the perfect crystal with as many atoms, so that the excess volume and the changes in pairs include the change of composition. An atom is disturbed if its dozen or so nearest neighbours lie, as a root mean square, over 0.26 Å from their places on either side, where one of the wrong element counts as missing.", "repeat's_area_A2": 20.0, "excess_volume_A3_per_A2": 0.32, "disturbed_atoms_per_nm2": 39.9, "thickness_of_their_layer_A": 4.9, "change_in_pairs_within_2.79_A_per_nm2": {"Al–Al": 10.0, "Al–Ir": -29.9, "Ir–Ir": 0.0}, "shortest_distances_A": {"Al–Al": {"here": 2.75, "in_the_bulk": 2.99}, "Al–Ir": {"here": 2.53, "in_the_bulk": 2.59}, "Ir–Ir": {"here": 2.83, "in_the_bulk": 2.99}}, "roomiest_hole's_distance_to_its_atoms_A": {"here": 1.89, "in_the_bulk": 1.67}}, "structure": {"repeat_in_the_plane_A": [[2.9936, 0.0, 0.0], [0.0, 6.6939, 0.0]], "lower_crystal": {"fills_the_heights_below_A": -0.335, "vectors_A": [[-2.9936, 0.0, 0.0], [0.0, -6.6939, 0.0], [0.0, 2.6776, 1.3388]], "atoms_A": [["Ir", 0.0, 0.0, 0.0], ["Al", -1.497, 0.669, 2.008]]}, "atoms_between_A": [["Ir", 0.0, 0.0, 0.0], ["Al", 1.497, 4.685, 0.669], ["Ir", 0.0, 2.676, 1.335], ["Al", 1.497, 0.668, 2.014], ["Ir", 0.0, 5.353, 2.663], ["Al", 1.497, 3.341, 3.356], ["Ir", 0.0, 1.333, 4.005], ["Al", 1.497, 6.014, 4.691], ["Ir", 0.0, 4.013, 5.321], ["Al", 1.497, 2.01, 6.058], ["Ir", 0.0, 6.678, 6.652], ["Al", 1.497, 4.676, 7.418], ["Ir", 0.0, 2.706, 7.98], ["Al", 1.497, 0.633, 8.71], ["Ir", 0.0, 5.358, 9.347], ["Ir", 1.498, 2.687, 10.382], ["Al", 0.001, 0.718, 11.02], ["Ir", 1.498, 5.339, 11.75], ["Al", 0.001, 3.369, 12.311], ["Ir", 1.498, 1.367, 13.078], ["Al", 0.001, 6.035, 13.672], ["Ir", 1.498, 4.032, 14.409], ["Al", 0.001, 2.031, 15.038], ["Ir", 1.498, 0.018, 15.725], ["Al", 0.001, 4.704, 16.374], ["Ir", 1.498, 2.692, 17.067], ["Al", 0.001, 0.683, 17.716], ["Ir", 1.498, 5.369, 18.395], ["Al", 0.001, 3.36, 19.061], ["Ir", 1.498, 1.351, 19.73]], "upper_crystal": {"fills_the_heights_above_A": 20.064, "vectors_A": [[-2.9936, 0.0, 0.0], [0.0, -6.6939, 0.0], [0.0, 2.6776, 1.3388]], "atoms_A": [["Ir", 1.498, 1.351, 19.73], ["Al", 0.001, 2.02, 21.738]]}}, "notes_on_the_results": {"doubts": ["Its two sides slid by a further 0.7 Å, so its vector is now about [0.6 -0.7 0.5] in the conventional cell's three vectors, and its values aren't those of the ideal antiphase boundary."]}, "run_times": ["r²SCAN relaxation of the bulk, in our DFT code (2 atoms): 7 s on 16 vCPUs (AMD EPYC).", "r²SCAN relaxation of the faulted cell, in our DFT code (58 atoms): 132 s on 16 vCPUs (AMD EPYC).", "r²SCAN single points of the grains' perfect crystals, in our DFT code, 2 runs (2 atoms): 31 to 167 s each on 16 vCPUs (Intel Xeon, Intel Xeon 6975P-C).", "r²SCAN single point of the bicrystal, in our DFT code (58 atoms): 51 s on one H100.", "PBEsol relaxation of the bulk, in our DFT code (2 atoms): 7 s on one H200.", "PBEsol single point of the bicrystal, in our DFT code (58 atoms): 218 s on 32 vCPUs (AMD EPYC).", "PBEsol single points of the grains' perfect crystals, in our DFT code (2 atoms): 107 s on 16 vCPUs (Intel Xeon Platinum 8488C).", "RPBE relaxation of the bulk, in our DFT code (2 atoms): 13 s on one H200.", "RPBE single point of the bicrystal, in our DFT code (58 atoms): 598 s on 32 vCPUs (AMD EPYC 9755).", "RPBE single points of the grains' perfect crystals, in our DFT code (2 atoms): 176 s on 16 vCPUs (Intel Xeon Platinum 8259CL).", "r²SCAN relaxation of the bulk, in our DFT code (1 atoms): 7 s on one H100.", "r²SCAN single point of elemental Al, in our DFT code (1 atoms): 7 s on one H200.", "PBEsol relaxation of the bulk, in our DFT code (1 atoms): 5 s on 16 vCPUs (AMD EPYC).", "PBEsol single point of elemental Al, in our DFT code (1 atoms): 6 s on 16 vCPUs (AMD EPYC).", "RPBE relaxation of the bulk, in our DFT code (1 atoms): 6 s on 16 vCPUs (AMD EPYC).", "RPBE single point of elemental Al, in our DFT code (1 atoms): 6 s on 16 vCPUs (AMD EPYC).", "transmission in our DFT code, with no result as it passed its time limit, 2 runs: 36,004 s each on 32 vCPUs (AMD EPYC, Intel Xeon).", "r²SCAN transmission in our DFT code (74 atoms): 1,330 s on one H100.", "PBEsol transmission in our DFT code (74 atoms): 10,731 s on 32 vCPUs (AMD EPYC).", "LAK transmission in our DFT code (74 atoms): 1,177 s on one H100.", "PBEsol+SOC transmission in our DFT code (74 atoms): 2,367 s on one H100."]}